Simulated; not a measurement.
{"formula": "Yb2ZnOsO6", "space_group": "C2/m", "property": "Mössbauer parameters", "of": {"nucleus": "189Os"}, "method": {"name": "r²SCAN", "program": "dft", "known_error": "These runs use the DFT code's usual PAW data, as the ground state did."}, "notes": ["The parameters are for atoms at rest. Velocities are for the γ ray of 36.2 keV. The coupling is eQVzz, for the ground level's tabulated quadrupole moment Q of +860 mb (Stone, IAEA, INDC(NDS)-0833, 2021).", "The hyperfine field rests on the calculated magnetic order, leaves out its orbital and dipolar parts, which can be as large, and isn't given as a value. It has hardly been tested at this nucleus, and may be several times off.", "The isomer shift is against a source of ¹⁸⁹Ir, from the density at the nucleus by a straight line that is fitted to the measured shifts of 5 sites. So few sites, none of them in an alloy, make the known error itself unsure, and three of them are complex ions, which we calculated in salts of our own choice. We haven't compared this nucleus's calculated couplings with measured ones.", "Spin–orbit coupling is left out, which can move the gradients at and beside Yb and Os. In our tests it moved some heavy elements' by next to nothing, and Bi's in Bi₂Se₃ by over half.", "The gradients are those of the magnetic state, whose order, uneven filling of the orbitals or slight distortion can give a site a gradient or an asymmetry that the structure's symmetry forbids.", "The gradient at Os depends on how its open d shell is filled, which spin–orbit coupling, left out here, can change. In our tests on four salts of Fe with nearly degenerate d orbitals, the splittings were mostly 1.6 to 3 times too large.", "Where the asymmetry is near 1, the signs and Vzz's axis say little.", "The remaining notes are on the crystal's structure and ground state.", "r²SCAN binds trivalent Yb too weakly, by about 0.6 eV for each Yb atom beyond its usual error, and divalent YbCl₂ by 0.4, in our tests against measurement. It also puts Yb's filled 4f levels too high, which narrows the gap of a compound of divalent Yb or closes it.", "The magnetic orders were compared without spin–orbit coupling, which is strong on Os, and can change which is lowest.", "r²SCAN can give a metal moments that are too large, or that the real one lacks, and can choose the wrong order."], "caution": "The crystal's structure or ground state is in some doubt; see the notes after the results.", "values": {"sites": {"Os": {"isomer_shift_mm_per_s": 0.08, "quadrupole_coupling_mm_per_s": -2.96, "Vzz_1e21_V_per_m2": -4.16, "asymmetry": 0.95, "Vzz_axis": "at 55° to its shortest bond (to O)", "contact_hyperfine_field_T": null}}}, "structure": {"cell": {"a": 9.558, "b": 5.425, "c": 5.461, "beta": 124.24}, "sites": [["Yb", "4i", 0.249, 0, 0.7216], ["Zn", "2a", 0, 0, 0], ["Os", "2d", 0, 0.5, 0.5], ["O", "4i", 0.2646, 0, 0.1465], ["O", "8j", 0.0687, 0.2521, 0.3244]], "relaxed_in": "r²SCAN", "starting_structure": "a calculated one from the Alexandria database"}, "ground_state": {"method": "r²SCAN", "program": "dft", "energy_above_hull_meV_per_atom": 81, "magnetic_order": "antiferromagnetic"}, "notes_on_the_results": {"notes": ["At Os the calculation gives a contact hyperfine field of size 96.3 T.", "By Löwdin's projections in the DFT code, Os's d orbitals hold 5.78 electrons, and dxy + dx²−y² − (dxz + dyz)/2 − dz² is −0.02, with z along the axis of Vzz. These counts move charge from anions to cations, so they compare only between sites with like neighbours, and to about 0.03 electron. A positive imbalance makes Vzz more positive, but uneven p orbitals, which aren't counted, often outweigh it.", "The remaining notes are on the crystal's structure and ground state.", "In its magnetic order, a distortion strains the crystal by up to 0.3% and shifts atoms by up to 0.01 Å, which is averaged out in the structure that is given.", "With an open 4f shell on Yb, the crystal may really have a gap: in our tests r²SCAN left none in NaYbS₂, to which HSE06 gave 2.2 eV."]}, "run_times": {"this_property": ["r²SCAN single point with electric field gradients (20 atoms, 864 k-points, spin-polarised): 10 min on 16 vCPUs (Intel Xeon).", "r²SCAN single point with electric field gradients on a coarser k-mesh as a check (20 atoms, 405 k-points, spin-polarised): 3.8 min on 16 vCPUs (Intel Xeon).", "r²SCAN single point (20 atoms, 432 k-points, spin-polarised): 7.3 min on 16 vCPUs (Intel Xeon).", "Together these used 5.7 vCPU-hours."]}}